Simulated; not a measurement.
{"formula": "La2OS2", "space_group": "Cmc2_1", "property": "relaxed structure and formation energy", "method": {"name": "r²SCAN", "program": "dft", "known_error": "On compounds other than oxides and halides in our tests, it missed measured formation enthalpies by 0.06 eV per atom and volumes by 1.6% on average. Its competing phases and elements may have used any of our builds. Put on one zero, their energies agreed within 0.13 meV per atom in nine of ten, but about one magnetic run in fifty ended in another state."}, "notes": ["A learned potential took the relaxation's first steps, and DFT finished it. No distortion of lower symmetry was looked for, except any that an order of spins or orbitals brings, so the crystal may be unstable against one.", "The hull is built from a list of measured and predicted phases of these elements, in the same method. Most of those were relaxed by a learned potential and then loosely by DFT, which in a few left the potential's cell as it was.", "A label such as La1 counts that element's sites, in the structure's order.", "The formation energy is relative to double hcp La, O₂ molecules and orthorhombic S₈.", "The gap in r²SCAN is typically 20 to 30% too narrow, by our tests."], "structure": {"cell": {"a": 4.094, "b": 15.524, "c": 7.29}, "sites": [["La", "4a", 0, 0.0554, 0], ["La", "4a", 0, 0.3373, 0.097], ["O", "4a", 0, 0.0949, 0.6653], ["S", "4a", 0, 0.298, 0.4837], ["S", "4a", 0, 0.4601, 0.8024]], "relaxed_in": "r²SCAN", "before_relaxation": {"source": "a calculated one from the Alexandria database", "space_group": "Cmc2_1", "cell": {"a": 4.092, "b": 15.523, "c": 7.295}, "sites": [["La", "4a", 0, 0.0551, 0], ["La", "4a", 0, 0.3368, 0.0974], ["O", "4a", 0, 0.0955, 0.665], ["S", "4a", 0, 0.2988, 0.4843], ["S", "4a", 0, 0.4597, 0.8025]]}}, "values": {"formation_energy_eV_per_atom": -2.968, "energy_above_hull_meV_per_atom": 29, "cohesive_energy_eV_per_atom": 6.29, "band_gap_eV": 2.49, "gap_is_direct": false, "least_direct_gap_eV": 2.61, "density_g_per_cm3": 5.13, "volume_Å3_per_atom": 23.16, "magnetic_order": "none", "dimensions_of_bonding": 3, "is_polar": true, "nearest_neighbours_Å": {"La–O": 2.35, "La–S": 2.87}, "neighbours": {"La1": "2 O at 2.52 and 2.63 Å (131° apart) and 6 S (2 at 2.91, 2 at 3.02 and 2 at 3.06 Å)", "La2": "2 O at 2.35 Å (121° apart) and 4 S (1 at 2.87, 1 at 2.88 and 2 at 3.05 Å) [1 more S at 3.48 Å]", "O": "4 La (2 at 2.35, 1 at 2.52 and 1 at 2.63 Å)", "S1": "5 La (1 at 2.88, 2 at 3.05 and 2 at 3.06 Å)", "S2": "5 La (1 at 2.87, 2 at 2.91 and 2 at 3.02 Å)"}, "shortest_distances_of_other_pairs_Å": {"La–La": 3.95}, "lowest_mixture_of_other_formulas": [{"formula": "La10OS14", "space_group": "I4_1/acd", "share_of_atoms": 0.556, "formation_energy_eV_per_atom": -2.622, "structure_is_from": "the Materials Project"}, {"formula": "La2O2S", "space_group": "P-3m1", "share_of_atoms": 0.444, "formation_energy_eV_per_atom": -3.46, "structure_is_from": "the Materials Project"}], "energy_above_that_mixture_meV_per_atom": 27}, "notes_on_the_results": {"notes": ["Through its 2 O and 6 S, La1 shares faces with 4 La, edges with 5 La, and corners with 8 La. Through its 2 O and 4 S, La2 shares edges with 7 La, and corners with 8 La (La–S–La 114 to 162°).", "The crystal lies 29 meV per atom above another structure of this formula, one from the Materials Project in space group P2_1/c. That structure has a formation energy of −2.997 eV per atom and 22.8 Å³ per atom, and is listed with 20 atoms in its primitive cell. On its own mesh of k-points, that structure's gap is 2.8 eV in r²SCAN.", "No moments survive from a start with parallel spins.", "The band gap is indirect, from a point near k = (0.25, 1, 0.33) to the zone-boundary point k = (0, 1, 0). The least direct gap lies at the zone-boundary point k = (0, 1, 0). Here k is in the reciprocal axes of the conventional cell."]}, "run_times": {"relaxation_and_ground_state": ["The learned potential PET-MAD, first guess at the structure, which DFT may not use (10 atoms): 14 s on 4 vCPUs (AMD EPYC).", "r²SCAN single point, 2 runs (10 atoms): 16 s (48 k-points, spin-polarised) and 19 s (162 k-points) on 4 vCPUs (AMD EPYC).", "r²SCAN relaxation (10 atoms, 48 k-points, 5 steps): 17 s on 4 vCPUs (AMD EPYC).", "r²SCAN single point with band energies, 3 runs (10 atoms, 48 k-points): from 11 s (bands at 14 k-points) to 15 s (bands at 73 k-points) on 4 vCPUs (AMD EPYC), summing to 40 s.", "Together these used 7.1 vCPU-minutes."]}}